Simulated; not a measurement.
{"formula": "ScHf2Co2", "space_group": "P4/mbm", "property": "orbital make-up of the electronic states", "method": {"name": "r²SCAN, with Löwdin's projections of the states", "program": "our DFT code", "known_error": "In our tests on 61 crystals, our DFT code and VASP agreed within 0.05 eV on a centre and 1 point on a share nine times in ten, but another choice of orbitals often changes a share by 10 to 60% of itself, and typically moves a centre by 0.1 eV, or by 0.3 for an early metal's d and 0.7 for a metal's p."}, "notes": ["Our DFT code projects the states on free atoms' orbitals, made orthogonal by Löwdin's method, and our own script averages over energy, so counts and shares are approximate.", "A shell's centre is the mean energy of the middle 80% of its filled states, over all its element's atoms, and its marks are the means around their 10% and 90% points. Its count includes its share of the bonds, so a formally empty shell has one too.", "Energies are from the Fermi level, and states are counted down to −12 eV, or −17 for Sc 3d and Hf 5d. A shell may have gaps between its marks, so its centre is a mean and needn't be a level. Weight in a distant band can pull a mark far out, and the centre too.", "Densities of states are of both spins, and are converged to about 5%, except beside narrow peaks and in dips. Those at the Fermi level are averaged over about 0.1 eV, so beside a steep edge they take in its tail.", "The rest of the states lies in shells that aren't named, such as most elements' outer s, or in no orbital, as between the atoms. Most metals' empty p shells aren't projected on, so their neighbours' counts and shares take in part of that weight.", "The d shell of Sc is wide enough to take in part of the neighbours' states, so its weight in the filled states and at the Fermi level can be too high.", "These states are calculated without spin–orbit coupling, which would split Hf 5d.", "The remaining notes are on the crystal's structure and ground state.", "r²SCAN puts the magnetic metals Cr, Fe and Co too low in energy beside many of their compounds, so one that has been made can seem unstable, most of all where that element is among its competing phases.", "r²SCAN can give a metal moments that are too large, or that the real one lacks, and can choose the wrong order."], "structure": {"cell": {"a": 7.336, "c": 3.205}, "sites": [["Sc", "2a", 0, 0, 0], ["Hf", "4h", 0.158, 0.658, 0.5], ["Co", "4g", 0.3656, 0.8656, 0]], "relaxed_in": "r²SCAN", "starting_structure": "a calculated one from the Alexandria database"}, "values": {"filled_shells": {"Sc 3d": {"electrons_per_atom": 1.8, "centre_eV": -1.65, "lower_mark_eV": -3.6, "upper_mark_eV": -0.2}, "Hf 5d": {"electrons_per_atom": 3.2, "centre_eV": -2.1, "lower_mark_eV": -3.9, "upper_mark_eV": -0.4}, "Co 3d": {"electrons_per_atom": 7.9, "centre_eV": -2.02, "lower_mark_eV": -3.3, "upper_mark_eV": -0.9}}, "states_at_the_fermi_level_per_eV_per_atom": 0.93, "mean_states_per_eV_per_atom_in_ranges_from_the_fermi_level": {"−1.5 to 0 eV": 1.2, "−0.3 to 0 eV": 0.87, "0 to 0.3 eV": 1.0, "0 to 1.5 eV": 1.03}, "shares_at_the_fermi_level_percent": {"Hf 5d": 37, "Co 3d": 25, "Sc 3d": 21, "the rest": 17}, "states_at_the_fermi_level_per_eV_per_atom_of_its_element": {"Sc 3d": 0.99, "Hf 5d": 0.85, "Co 3d": 0.59}}, "ground_state": {"method": "r²SCAN", "program": "our DFT code", "energy_above_hull_meV_per_atom": 161, "magnetic_order": "antiferromagnetic"}, "notes_on_the_results": {"notes": ["Within 1.5 eV of the Fermi level the density of states, per eV and atom and averaged over about 0.1 eV, is highest (2.14) at −1.05 eV. It stays above half of that from −2.93 to −0.83 eV, which reaches beyond those 1.5 eV. Within 1.5 eV of the Fermi level it is lowest (0.63) at −0.70 eV."]}, "run_times": {"this_property": ["Our DFT code, r²SCAN single point with density of states (10 atoms, 275 k-points, 1,620-point k-mesh for the density of states, spin-polarised): 97 s on 16 vCPUs (Intel Xeon)."]}}